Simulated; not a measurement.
{"series": "Fe at charge +1 in amorphous films", "what_changes": "the film", "about": "These values are gathered from the members' own records, and the series may have further members that aren't given here. A pair of members is compared in the methods that have both. The methods disagree on it if two put it in opposite orders, each by more than any stated margin, and it's otherwise too close to tell if one is within that margin. Signs are counted likewise. A percentage is null where the mean size is within the margin. Agreement between methods doesn't show that they're right.", "quantities": [{"quantity": "the barrier to moving 10 Å from the lowest site, in eV", "methods_and_checks": ["Plane-wave PAW DFT, at Γ, as means over one to four periodic amorphous cells. The cells were quenched by a learned potential, or built by bond switching with an assumed chemistry and annealed by one, and then relaxed by DFT. r²SCAN found the structures. The other methods are single points at its lowest sites and its one or two highest tops, and may themselves prefer others. DD-PBE0 is PBE0 with 1/ε∞ of exact exchange. The guest is one added atom, and a charge is the whole cell's. The barriers missed their check, as singly charged ions' barriers in SiO₂ and As₂Se₃ were about a quarter too low, and most other films and charges are unchecked. Cells scatter by about 20%, and barriers over 2.8 eV are usually too high, as lower chains are missed."], "members": [{"member": "amorphous AlN", "note": "Some have doubts on their state or path.", "r²SCAN": 2.88, "r²SCAN+rVV10": 2.88, "PBEsol": 2.71, "HSE06": 2.82, "DD-PBE0": 2.82}, {"member": "amorphous Al₃O₃N", "r²SCAN": 2.26, "r²SCAN+rVV10": 2.28, "PBEsol": 2.06, "HSE06": 2.24, "DD-PBE0": 2.25}, {"member": "amorphous GeO₂", "note": "Some have doubts on their state or path.", "r²SCAN": 2.49, "r²SCAN+rVV10": 2.47, "PBEsol": 2.45, "HSE06": 2.37, "DD-PBE0": 2.7}, {"member": "amorphous SiO₂", "note": "r²SCAN's cells give 0.49, 0.51, 0.75 and 0.82. Some have doubts on their state or path.", "r²SCAN": 0.64, "r²SCAN+rVV10": 0.66, "PBEsol": 0.69, "DD-PBE0": 0.64}, {"member": "amorphous SiO₂ of low density", "note": "r²SCAN's cells give 0.75 and 0.77.", "PBEsol": 0.69}, {"member": "amorphous SiO₂ of ordinary density, built by bond switching", "note": "r²SCAN's cells give 0.79 and 0.67.", "r²SCAN": 0.73, "r²SCAN+rVV10": 0.73, "PBEsol": 0.73, "HSE06": 0.73, "DD-PBE0": 0.74}, {"member": "amorphous Si₄O₅N₂", "r²SCAN": 2.05, "r²SCAN+rVV10": 2.03, "PBEsol": 2.17, "HSE06": 1.94, "DD-PBE0": 1.89}, {"member": "amorphous sp²-bonded BN", "note": "Some have doubts on their state or path.", "r²SCAN": 1.46, "r²SCAN+rVV10": 1.47, "HSE06": 1.43}, {"member": "borosilicate glass with four B to 15 Si", "note": "r²SCAN's cells give 0.76 and 0.75.", "PBEsol": 0.69, "DD-PBE0": 0.72}, {"member": "densified amorphous SiO₂", "note": "r²SCAN's cells give 0.59 and 0.62.", "PBEsol": 0.65}, {"member": "fluorosilicate glass (SiOF) with 7% F", "note": "r²SCAN's cells give 0.68, 0.54 and 0.50.", "r²SCAN": 0.57, "r²SCAN+rVV10": 0.57, "HSE06": 0.55}, {"member": "organosilicate glass (SiCOH) with one methyl group to each Si", "r²SCAN": 0.97, "r²SCAN+rVV10": 0.99, "PBEsol": 0.9, "DD-PBE0": 0.95}, {"member": "organosilicate glass (SiCOH) with one methyl group to three Si", "note": "Some have doubts on their state or path.", "r²SCAN+rVV10": 0.73, "PBEsol": 0.7, "HSE06": 0.7}, {"member": "organosilicate glass (SiCOH) with two methyl groups to three Si", "note": "r²SCAN's cells give 0.76, 0.71, 0.81 and 0.92. Some have doubts on their state or path.", "r²SCAN": 0.8, "r²SCAN+rVV10": 0.84, "PBEsol": 0.65, "DD-PBE0": 0.86}, {"member": "porous organosilicate glass (SiCOH) with two methyl groups to three Si", "note": "Some have doubts on their state or path.", "r²SCAN": 0.89, "r²SCAN+rVV10": 0.94, "PBEsol": 0.85, "DD-PBE0": 0.83}]}]}